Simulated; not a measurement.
{"series": "decomposition of an adsorbed fragment, as the strain changes (reaction: SiH₂Cl* → SiH₂* + Cl*; crystal: Si; face: (001)-2×1; cover of the other sites: none; other atom's group: Cl; at the two atoms of one dimer (Si–SiH₂Cl and Si–Cl))", "what_changes": "the strain", "about": "These values are gathered from the members' own records, and the series may have further members that aren't given here. A pair of members is compared in the methods that have both. The methods disagree on it if two put it in opposite orders, each by more than any stated margin, and it's otherwise too close to tell if one is within that margin. Signs are counted likewise. A percentage is null where the mean size is within the margin. Agreement between methods doesn't show that they're right.", "quantities": [{"quantity": "the barrier from the lowest earlier minimum on the surface to the saddle, in eV", "methods_and_checks": ["Plane-wave PAW DFT on slabs in the DFT code, with no zero-point terms. A learned potential proposed the structures, r²SCAN+rVV10 converged them, and any other method is a single point on those. This sort of step missed our check against measurements. Against a barrier that we estimated from the measured lifetime of SiH₃ on Si(001) and an assumed prefactor, with zero-point terms added and the lowest of our mechanisms, r²SCAN+rVV10 was 0.34 eV too low (36% of its size). On the same structures the error was 0.34 eV (37%) in HSE06-D3(BJ), 0.53 eV (56%) in rev-vdW-DF2, 0.40 eV (43%) in RPBE. RPBE has no dispersion term, so can put a state that dispersion binds, as it does a large adsorbed molecule, far too high. The methods' agreement is therefore also counted without it."], "members": [{"member": "strained by −3.0% in its plane", "note": "Its own record lists a doubt.", "r²SCAN+rVV10": 0.4, "HSE06-D3(BJ)": 0.34, "rev-vdW-DF2": 0.36, "RPBE": 0.6}, {"member": "strained by −1.5% in its plane", "note": "Its own record lists a doubt.", "r²SCAN+rVV10": 0.48, "HSE06-D3(BJ)": 0.45, "rev-vdW-DF2": 0.42, "RPBE": 0.65}, {"member": "none", "note": "Its own record lists a doubt.", "r²SCAN+rVV10": 0.56, "HSE06-D3(BJ)": 0.55, "rev-vdW-DF2": 0.49, "RPBE": 0.72}, {"member": "strained by +1.5% in its plane", "note": "Its own record lists a doubt.", "r²SCAN+rVV10": 0.67, "HSE06-D3(BJ)": 0.69, "rev-vdW-DF2": 0.58, "RPBE": 0.78}, {"member": "strained by +3.0% in its plane", "note": "Its own record lists a doubt. In one of its states a bare dimer is flat, and the methods disagree on what that costs.", "r²SCAN+rVV10": 0.79, "HSE06-D3(BJ)": 0.83, "rev-vdW-DF2": 0.69, "RPBE": 0.87}], "agreement": {"margin": 0.03, "all methods but RPBE": {"on_each_member's_sign": {"agree": 5, "disagree": 0}, "on_each_pair's_order": {"agree": 10, "disagree": 0}}, "all methods": {"on_each_member's_sign": {"agree": 5, "disagree": 0}, "on_each_pair's_order": {"agree": 10, "disagree": 0}}, "HSE06-D3(BJ) against r²SCAN+rVV10": {"on_each_member's_sign": {"agree": 5, "disagree": 0}, "on_each_pair's_order": {"agree": 10, "disagree": 0}, "mean_difference": -0.008, "mean_absolute_difference_as_percent_of_the_mean_size": 5.5, "mean_absolute_difference_in_changes_between_members_as_percent_of_their_mean_size": 25.8}, "rev-vdW-DF2 against r²SCAN+rVV10": {"on_each_member's_sign": {"agree": 5, "disagree": 0}, "on_each_pair's_order": {"agree": 10, "disagree": 0}, "mean_difference": -0.072, "mean_absolute_difference_as_percent_of_the_mean_size": 12.4, "mean_absolute_difference_in_changes_between_members_as_percent_of_their_mean_size": 15.5}, "RPBE against r²SCAN+rVV10": {"on_each_member's_sign": {"agree": 5, "disagree": 0}, "on_each_pair's_order": {"agree": 10, "disagree": 0}, "mean_difference": 0.144, "mean_absolute_difference_as_percent_of_the_mean_size": 24.8, "mean_absolute_difference_in_changes_between_members_as_percent_of_their_mean_size": 30.9}}}, {"quantity": "the largest rise on the whole way from the reactants to the products, any desorption included, in eV", "methods_and_checks": ["Plane-wave PAW DFT on slabs in the DFT code, with no zero-point terms. A learned potential proposed the structures, r²SCAN+rVV10 converged them, and any other method is a single point on those. This sort of step missed our check against measurements. Against a barrier that we estimated from the measured lifetime of SiH₃ on Si(001) and an assumed prefactor, with zero-point terms added and the lowest of our mechanisms, r²SCAN+rVV10 was 0.34 eV too low (36% of its size). On the same structures the error was 0.34 eV (37%) in HSE06-D3(BJ), 0.53 eV (56%) in rev-vdW-DF2, 0.40 eV (43%) in RPBE. RPBE has no dispersion term, so can put a state that dispersion binds, as it does a large adsorbed molecule, far too high. The methods' agreement is therefore also counted without it."], "members": [{"member": "strained by −3.0% in its plane", "note": "Its own record lists a doubt.", "r²SCAN+rVV10": 0.4, "HSE06-D3(BJ)": 0.34, "rev-vdW-DF2": 0.36, "RPBE": 0.6}, {"member": "strained by −1.5% in its plane", "note": "Its own record lists a doubt.", "r²SCAN+rVV10": 0.48, "HSE06-D3(BJ)": 0.45, "rev-vdW-DF2": 0.42, "RPBE": 0.65}, {"member": "none", "note": "Its own record lists a doubt.", "r²SCAN+rVV10": 0.56, "HSE06-D3(BJ)": 0.55, "rev-vdW-DF2": 0.49, "RPBE": 0.72}, {"member": "strained by +1.5% in its plane", "note": "Its own record lists a doubt.", "r²SCAN+rVV10": 0.67, "HSE06-D3(BJ)": 0.69, "rev-vdW-DF2": 0.58, "RPBE": 0.78}, {"member": "strained by +3.0% in its plane", "note": "Its own record lists a doubt. In one of its states a bare dimer is flat, and the methods disagree on what that costs.", "r²SCAN+rVV10": 0.79, "HSE06-D3(BJ)": 0.83, "rev-vdW-DF2": 0.69, "RPBE": 0.87}], "agreement": {"margin": 0.03, "all methods but RPBE": {"on_each_member's_sign": {"agree": 5, "disagree": 0}, "on_each_pair's_order": {"agree": 10, "disagree": 0}}, "all methods": {"on_each_member's_sign": {"agree": 5, "disagree": 0}, "on_each_pair's_order": {"agree": 10, "disagree": 0}}, "HSE06-D3(BJ) against r²SCAN+rVV10": {"on_each_member's_sign": {"agree": 5, "disagree": 0}, "on_each_pair's_order": {"agree": 10, "disagree": 0}, "mean_difference": -0.008, "mean_absolute_difference_as_percent_of_the_mean_size": 5.5, "mean_absolute_difference_in_changes_between_members_as_percent_of_their_mean_size": 25.8}, "rev-vdW-DF2 against r²SCAN+rVV10": {"on_each_member's_sign": {"agree": 5, "disagree": 0}, "on_each_pair's_order": {"agree": 10, "disagree": 0}, "mean_difference": -0.072, "mean_absolute_difference_as_percent_of_the_mean_size": 12.4, "mean_absolute_difference_in_changes_between_members_as_percent_of_their_mean_size": 15.5}, "RPBE against r²SCAN+rVV10": {"on_each_member's_sign": {"agree": 5, "disagree": 0}, "on_each_pair's_order": {"agree": 10, "disagree": 0}, "mean_difference": 0.144, "mean_absolute_difference_as_percent_of_the_mean_size": 24.8, "mean_absolute_difference_in_changes_between_members_as_percent_of_their_mean_size": 30.9}}}, {"quantity": "the reaction energy, in eV", "methods_and_checks": ["Plane-wave PAW DFT on slabs in the DFT code, with no zero-point terms. A learned potential proposed the structures, r²SCAN+rVV10 converged them, and any other method is a single point on those. This sort of step missed our check against measurements. Against a barrier that we estimated from the measured lifetime of SiH₃ on Si(001) and an assumed prefactor, with zero-point terms added and the lowest of our mechanisms, r²SCAN+rVV10 was 0.34 eV too low (36% of its size). On the same structures the error was 0.34 eV (37%) in HSE06-D3(BJ), 0.53 eV (56%) in rev-vdW-DF2, 0.40 eV (43%) in RPBE. RPBE has no dispersion term, so can put a state that dispersion binds, as it does a large adsorbed molecule, far too high. The methods' agreement is therefore also counted without it."], "members": [{"member": "strained by −3.0% in its plane", "note": "Its own record lists a doubt.", "r²SCAN+rVV10": -0.86, "HSE06-D3(BJ)": -0.83, "rev-vdW-DF2": -0.74, "RPBE": -0.7}, {"member": "strained by −1.5% in its plane", "note": "Its own record lists a doubt.", "r²SCAN+rVV10": -0.83, "HSE06-D3(BJ)": -0.78, "rev-vdW-DF2": -0.71, "RPBE": -0.68}, {"member": "none", "note": "Its own record lists a doubt.", "r²SCAN+rVV10": -0.8, "HSE06-D3(BJ)": -0.75, "rev-vdW-DF2": -0.69, "RPBE": -0.65}, {"member": "strained by +1.5% in its plane", "note": "Its own record lists a doubt.", "r²SCAN+rVV10": -0.76, "HSE06-D3(BJ)": -0.69, "rev-vdW-DF2": -0.65, "RPBE": -0.65}, {"member": "strained by +3.0% in its plane", "note": "Its own record lists a doubt. In one of its states a bare dimer is flat, and the methods disagree on what that costs. The program warned of one of its states in rev-vdW-DF2.", "r²SCAN+rVV10": -0.7, "HSE06-D3(BJ)": -0.49, "rev-vdW-DF2": -0.2, "RPBE": -0.21}], "agreement": {"margin": 0.03, "all methods but RPBE": {"on_each_member's_sign": {"agree": 5, "disagree": 0}, "on_each_pair's_order": {"agree": 8, "disagree": 0, "too_close_to_tell": 2}}, "all methods": {"on_each_member's_sign": {"agree": 5, "disagree": 0}, "on_each_pair's_order": {"agree": 6, "disagree": 0, "too_close_to_tell": 4}}, "HSE06-D3(BJ) against r²SCAN+rVV10": {"on_each_member's_sign": {"agree": 5, "disagree": 0}, "on_each_pair's_order": {"agree": 8, "disagree": 0, "too_close_to_tell": 2}, "mean_difference": 0.082, "mean_absolute_difference_as_percent_of_the_mean_size": 10.4, "mean_absolute_difference_in_changes_between_members_as_percent_of_their_mean_size": 97.4}, "rev-vdW-DF2 against r²SCAN+rVV10": {"on_each_member's_sign": {"agree": 5, "disagree": 0}, "on_each_pair's_order": {"agree": 8, "disagree": 0, "too_close_to_tell": 2}, "mean_difference": 0.192, "mean_absolute_difference_as_percent_of_the_mean_size": 24.3, "mean_absolute_difference_in_changes_between_members_as_percent_of_their_mean_size": 202.6}, "RPBE against r²SCAN+rVV10": {"on_each_member's_sign": {"agree": 5, "disagree": 0}, "on_each_pair's_order": {"agree": 6, "disagree": 0, "too_close_to_tell": 4}, "mean_difference": 0.212, "mean_absolute_difference_as_percent_of_the_mean_size": 26.8, "mean_absolute_difference_in_changes_between_members_as_percent_of_their_mean_size": 197.4}}}]}